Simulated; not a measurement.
{"formula": "Pt2Ag5Au4", "space_group": "P2/m", "property": "electric field gradients and quadrupole couplings", "method": {"name": "r²SCAN", "program": "dft", "known_error": "These runs use's own PAW data, which differ from the ground state's."}, "notes": ["The gradients are for atoms at rest. Vzz is the tensor's principal value of largest size. A coupling is the size of eQVzz/h, for the isotope's tabulated quadrupole moment Q (Stone, IAEA, INDC(NDS)-0833, 2021). A site's number counts its element's sites in the structure's order.", "Spin–orbit coupling is left out, which can move the gradients at and beside Pt and Au. In our tests it moved some heavy elements' by next to nothing, and Bi's in Bi₂Se₃ by over half."], "caution": "Some of these results are doubtful; see the notes after them.", "values": {"sites": {"Pt": {"Vzz_1e21_V_per_m2": null}, "Ag1": {"Vzz_1e21_V_per_m2": -7.35, "asymmetry": 0.28}, "Ag2": {"Vzz_1e21_V_per_m2": -5.66, "asymmetry": 0.14}, "Ag3": {"Vzz_1e21_V_per_m2": -5.94, "asymmetry": 0.25}, "Au1": {"Vzz_1e21_V_per_m2": 8.18, "asymmetry": 0.43, "Vzz_axis": "at 90° to its shortest bond (to Au)", "isotope": "197Au", "quadrupole_coupling_size_MHz": 108, "highest_NQR_line_MHz": 55.8}, "Au2": {"Vzz_1e21_V_per_m2": 17.3, "asymmetry": 0.29, "Vzz_axis": "at 86° to its shortest bond (to Pt)", "isotope": "197Au", "quadrupole_coupling_size_MHz": 229, "highest_NQR_line_MHz": 116}}}, "structure": {"cell": {"a": 7.35, "b": 2.82, "c": 9.272, "beta": 94.85}, "sites": [["Pt", "2m", 0.4323, 0, 0.363], ["Ag", "1a", 0, 0, 0], ["Ag", "2m", 0.0561, 0, 0.3086], ["Ag", "2m", 0.3142, 0, 0.8443], ["Au", "2n", 0.2264, 0.5, 0.5676], ["Au", "2n", 0.3165, 0.5, 0.1141]], "relaxed_in": "r²SCAN", "starting_structure": "a calculated one from the Alexandria database"}, "ground_state": {"method": "r²SCAN", "program": "dft", "energy_above_hull_meV_per_atom": 74, "magnetic_order": "none"}, "notes_on_the_results": {"notes": ["In 10²¹ V/m², Vzz comes out as −0.78 (asymmetry 0.43) at Pt. That isn't given as a value, since it changes much with the k-points.", "By Löwdin's projections in the DFT code, Au1's d orbitals hold 9.77 electrons, and dxy + dx²−y² − (dxz + dyz)/2 − dz² is −0.03, with z along the axis of Vzz; Au2's d orbitals hold 9.75 electrons, and dxy + dx²−y² − (dxz + dyz)/2 − dz² is −0.06, with z along the axis of Vzz. These counts move charge from anions to cations, so they compare only between sites with like neighbours, and to about 0.03 electron. A positive imbalance makes Vzz more positive, but uneven p orbitals, which aren't counted, often outweigh it.", "The gradient at Au1 and Au2 is less sure than the known error says. Those of linear gold(I) were 11 to 38% too small, and those of square-planar gold(III) up to 1.9 mm/s off, most of all where the measured one is near zero.", "At Ag1, Ag2 and Ag3, a coarser mesh of k-points may change the gradient by up to a quarter, or by 0.04 × 10²¹ V/m² where it is small."]}, "run_times": {"this_property": ["r²SCAN single point with electric field gradients (11 atoms, 990 k-points): 2.2 min on 16 vCPUs (Intel Xeon).", "r²SCAN single point with electric field gradients on a coarser k-mesh as a check (11 atoms, 440 k-points): 1.9 min on 4 vCPUs (Intel Xeon).", "r²SCAN single point (11 atoms, 440 k-points): 12 s on 16 vCPUs (AMD EPYC).", "Together these used 45 vCPU-minutes."]}}